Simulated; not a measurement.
{"formula": "RhGe2", "space_group": "C2/m", "property": "plasma frequency and Fermi velocity", "method": {"name": "r²SCAN", "program": "The DFT code and BoltzTraP2 26.3.1", "known_error": "In our tests on 28 metals, its plasma frequencies missed the measured ones by 13% in the median and were mostly too high, most of all in the magnets Fe and FeSn, at 1.7 and 2.6 times the measured."}, "notes": ["BoltzTraP2 interpolated the bands from 614 irreducible k-points. The sums over the Fermi surface are at 300 K, without spin–orbit coupling. The plasma frequency is Drude's, unscreened. All electrons are taken to have one mean free path λ, which isn't calculated. Correlations that make electrons heavier are left out."], "structure": {"cell": {"a": 8.638, "b": 3.463, "c": 7.51, "beta": 120.05}, "sites": [["Rh", "4i", 0.1547, 0, 0.2001], ["Ge", "4i", 0.1567, 0, 0.5462], ["Ge", "4i", 0.4042, 0, 0.1071]], "relaxed_in": "r²SCAN", "starting_structure": "a calculated one from the Alexandria database"}, "values": {"plasma_frequency_eV": 3.76, "rms_fermi_velocity_1e5_m_per_s": 5.72, "resistivity_times_mean_free_path_1e-16_ohm_m2": 20.8, "lowest_plasma_frequency_eV": 2.73, "highest_plasma_frequency_eV": 5.14, "resistivity_times_mean_free_path_along_best_axis_1e-16_ohm_m2": 11.7, "resistivity_times_mean_free_path_along_worst_axis_1e-16_ohm_m2": 39.1}, "ground_state": {"method": "r²SCAN", "program": "dft", "energy_above_hull_meV_per_atom": 67, "magnetic_order": "none"}, "notes_on_the_results": {"notes": ["The plasma frequency is 5.14 eV along b, 2.92 at 11° from [10−1] and 2.73 along [101], with a root mean square of 3.76. On their own k-mesh, these sums have 0.27 states per eV and atom at the Fermi level.", "The resistivity times λ is 11.7 × 10⁻¹⁶ Ω m² along b, 30.0 at 3° from [10−1] and 39.1 at 6° from [101], with a harmonic mean of 20.8."]}, "run_times": {"this_property": ["r²SCAN single point with band energies (6 atoms, 480 k-points, bands at 224 k-points): 19 s on 4 vCPUs (AMD EPYC).", "r²SCAN single point with band energies, 2 runs (6 atoms, 480 k-points): 9 s (bands at 614 k-points) and 10 s (bands at 320 k-points) on 16 vCPUs (AMD EPYC).", "BoltzTraP2, band interpolation and Boltzmann transport, 2 runs (6 atoms, 3 bands): 4 s (224 irreducible k-points) and 5 s (614 irreducible k-points) on 4 vCPUs (AMD EPYC).", "Together these used 6.9 vCPU-minutes."]}}